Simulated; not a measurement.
{"formula": "RhPdSn6", "space_group": "C2/m", "property": "orbital make-up of the electronic states", "method": {"name": "r²SCAN, with Löwdin's projections of the states", "program": "our DFT code", "known_error": "In our tests on 61 crystals, our DFT code and VASP agreed within 0.05 eV on a centre and 1 point on a share nine times in ten, but another choice of orbitals often changes a share by 10 to 60% of itself, and typically moves a centre by 0.1 eV, or by 0.3 for an early metal's d and 0.7 for a metal's p."}, "notes": ["Our DFT code projects the states on free atoms' orbitals, made orthogonal by Löwdin's method, and our own script averages over energy, so counts and shares are approximate.", "A shell's centre is the mean energy of the middle 80% of its filled states, over all its element's atoms, and its marks are the means around their 10% and 90% points. Its count includes its share of the bonds, so a formally empty shell has one too.", "Energies are from the Fermi level, and states are counted down to −12 eV, or −17 for Sn 5s and Sn 5p. A shell may have gaps between its marks, so its centre is a mean and needn't be a level. Weight in a distant band can pull a mark far out, and the centre too.", "Densities of states are of both spins, and are converged to about 5%, except beside narrow peaks and in dips. Those at the Fermi level are averaged over about 0.1 eV, so beside a steep edge they take in its tail.", "The rest of the states lies in shells that aren't named, such as most elements' outer s, or in no orbital, as between the atoms. Most metals' empty p shells aren't projected on, so their neighbours' counts and shares take in part of that weight.", "These states are calculated without spin–orbit coupling, which would split Sn 5p.", "The remaining notes are on the crystal's structure and ground state.", "r²SCAN puts grey tin, the reference for Sn, about 0.1 eV per atom too far below white tin, the metal (against the real difference in Mehl et al., arXiv:2010.07168). So a metal's formation energy can be about 0.1 eV too high for each Sn atom, as our fit to measured intermetallics also finds, with a wide scatter. That changes its energy above the hull only where elemental Sn is a competing phase."], "values": {"filled_shells": {"Rh 4d": {"electrons_per_atom": 8.5, "centre_eV": -2.82, "lower_mark_eV": -4.9, "upper_mark_eV": -1.2}, "Pd 4d": {"electrons_per_atom": 9.3, "centre_eV": -3.89, "lower_mark_eV": -5.5, "upper_mark_eV": -2.2}, "Sn 5s": {"electrons_per_atom": 1.5, "centre_eV": -7.38, "lower_mark_eV": -10.1, "upper_mark_eV": -1.9}, "Sn 5p": {"electrons_per_atom": 2.5, "centre_eV": -3.47, "lower_mark_eV": -8.0, "upper_mark_eV": -0.7}}, "states_at_the_fermi_level_per_eV_per_atom": 0.27, "mean_states_per_eV_per_atom_in_ranges_from_the_fermi_level": {"−1.5 to 0 eV": 0.46, "−0.3 to 0 eV": 0.32, "0 to 0.3 eV": 0.29, "0 to 1.5 eV": 0.43}, "shares_at_the_fermi_level_percent": {"Sn 5p": 57, "Sn 5s": 16, "Rh 4d": 15, "Pd 4d": 7, "the rest": 6}, "states_at_the_fermi_level_per_eV_per_atom_of_its_element": {"Rh 4d": 0.32, "Pd 4d": 0.15, "Sn 5s": 0.058, "Sn 5p": 0.21}}, "structure": {"cell": {"a": 13.327, "b": 4.541, "c": 7.864, "beta": 126.33}, "sites": [["Rh", "2a", 0, 0, 0], ["Pd", "2d", 0, 0.5, 0.5], ["Sn", "4i", 0.0944, 0, 0.7645], ["Sn", "4i", 0.2489, 0, 0.257], ["Sn", "4i", 0.4121, 0, 0.748]], "relaxed_in": "r²SCAN", "starting_structure": "a calculated one from the Alexandria database"}, "ground_state": {"method": "r²SCAN", "program": "our DFT code", "energy_above_hull_meV_per_atom": 84, "magnetic_order": "none"}, "notes_on_the_results": {"notes": ["Within 1.5 eV of the Fermi level the density of states, per eV and atom and averaged over about 0.1 eV, is highest (0.84) at the lower end of that range. Within 1.5 eV of the Fermi level it is lowest (0.27) at +0.05 eV."]}, "run_times": {"this_property": ["Our DFT code, r²SCAN single point with density of states (8 atoms, 9×9×9 k-mesh, 17×17×17 k-mesh for the density of states): 89 s on 16 vCPUs (AMD EPYC)."]}}